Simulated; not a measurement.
{"formula": "Ba2HfTiO6", "space_group": "P4mm", "property": "orbital make-up of the electronic states", "method": {"name": "r²SCAN, with Löwdin's projections of the states", "program": "our DFT code", "known_error": "In our tests on 61 crystals, our DFT code and VASP agreed within 0.05 eV on a centre and 1 point on a share nine times in ten, but another choice of orbitals often changes a share by 10 to 60% of itself, and typically moves a centre by 0.1 eV, or by 0.3 for an early metal's d and 0.7 for a metal's p."}, "notes": ["Our DFT code projects the states on free atoms' orbitals, made orthogonal by Löwdin's method, and our own script averages over energy, so counts and shares are approximate.", "A shell's centre is the mean energy of the middle 80% of its filled states, over all its element's atoms, and its marks are the means around their 10% and 90% points. Its count includes its share of the bonds, so a formally empty shell has one too.", "What a shell has below the lowest energy that is counted, as in the 2s bands of N, O and F, is left out, so its count can be short.", "Energies are from the valence-band top, and states are counted down to −12 eV, or −17 for Ba 5p. A shell may have gaps between its marks, so its centre is a mean and needn't be a level. Weight in a distant band can pull a mark far out, and the centre too.", "The shares of the highest filled and the lowest empty state are means over any states that are degenerate with them. Those within 0.3 eV can differ, since a flatter band nearby can outweigh that state.", "The rest of the states lies in shells that aren't named, such as most elements' outer s, or in no orbital, as between the atoms. Most metals' empty p shells aren't projected on, so their neighbours' counts and shares take in part of that weight.", "The empty d shell of Ba is projected on for the shares, and not for the counts.", "The d shell of Ba is wide enough to take in part of the neighbours' states, so its weight in the filled states can be too high.", "These states are calculated without spin–orbit coupling, which would split Ba 5p and Hf 5d.", "The remaining notes are on the crystal's structure and ground state.", "The gap in r²SCAN is typically 20 to 30% too narrow, by our tests."], "structure": {"cell": {"a": 5.75, "c": 4.173}, "sites": [["Ba", "2c", 0.5, 0, 0], ["Hf", "1a", 0, 0, 0.4912], ["Ti", "1b", 0.5, 0.5, 0.529], ["O", "1a", 0, 0, 0.9874], ["O", "1b", 0.5, 0.5, 0.9613], ["O", "4d", 0.257, 0.257, 0.4826]], "relaxed_in": "r²SCAN", "starting_structure": "a calculated one, made by putting other elements into a structure from the Materials Project or the Crystallography Open Database and relaxing it with the learned potential PET-OMat"}, "values": {"filled_shells": {"Ba 5p": {"electrons_per_atom": 5.9, "centre_eV": -10.48, "lower_mark_eV": -10.8, "upper_mark_eV": -9.0}, "Hf 5d": {"electrons_per_atom": 1.8, "centre_eV": -2.99, "lower_mark_eV": -5.5, "upper_mark_eV": -1.7}, "Ti 3d": {"electrons_per_atom": 2.0, "centre_eV": -2.88, "lower_mark_eV": -3.9, "upper_mark_eV": -1.7}, "O 2p": {"electrons_per_atom": 5.1, "centre_eV": -2.0, "lower_mark_eV": -3.7, "upper_mark_eV": -0.6}}, "shares_within_0.3_eV_of_the_valence_band_top_percent": {"O 2p": 97, "Ba 5d": 2, "the rest": 1}, "shares_within_0.3_eV_of_the_conduction_band_bottom_percent": {"Ti 3d": 72, "Hf 5d": 19, "Ba 5d": 4, "O 2p": 4, "the rest": 1}, "shares_of_the_highest_filled_state_percent": {"O 2p": 99, "the rest": 1}, "shares_of_the_lowest_empty_state_percent": {"Ti 3d": 72, "Hf 5d": 21, "Ba 5d": 7, "O 2p": 1}}, "ground_state": {"method": "r²SCAN", "program": "our DFT code", "energy_above_hull_meV_per_atom": 2, "magnetic_order": "none"}, "notes_on_the_results": {"notes": ["The highest energy at which Ba 5p holds most of the states is −10.16 eV, with no empty range between that and the next filled states."]}, "run_times": {"this_property": ["Our DFT code, r²SCAN single point with density of states, 2 runs (10 atoms, 150 k-points, 1,300-point k-mesh for the density of states): 16 to 21 s each on 16 vCPUs (AMD EPYC).", "Of these, the runs added for the analysis of the shells (methods run: r²SCAN) used 5.6 vCPU-minutes.", "Of these, the runs added for the analysis of the band edges (methods run: r²SCAN) used 4.3 vCPU-minutes.", "A calculation may also rest on runs that weren't added for it."]}}